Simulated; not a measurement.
{"formula": "Be4TeO7", "space_group": "F-43m", "property": "Pockels effect", "method": {"name": "r²SCAN perturbation theory for χ⁽²⁾, the Raman tensors, the Born charges and the vibrations at Γ, in a clamped cell at 0 K and at low optical frequency", "program": "The DFT code, with our own scripts for combining those by Veithen, Gonze and Ghosez's formula", "known_error": "In our tests on ten bulk crystals with gaps over 1.5 eV in r²SCAN, a main entry was typically 16% from the measured one and 0.6 to 1.3 times it, but three or four times off against films of AlN and GaN, and other entries were rougher."}, "notes": ["r is in Voigt's notation, with x, y and z along a, b and c. Symmetry gives the entries that aren't listed, and all change sign in the inverted crystal.", "Each largest value is over all polarisations of the light and directions of the field. The field's sense, which isn't given, is the one that makes r positive, and its parts' signs follow that.", "A field E changes the refractive index n by −n³rE/2.", "A direction in square brackets is a lattice vector's.", "The values leave out spin–orbit coupling.", "The remaining notes are on the crystal's structure and ground state.", "The gap in r²SCAN is typically 20 to 30% too narrow, by our tests."], "structure": {"cell": {"a": 7.581}, "sites": [["Be", "16e", 0.373, 0.373, 0.373], ["Te", "4a", 0, 0, 0], ["O", "4c", 0.25, 0.25, 0.25], ["O", "24f", 0.2533, 0, 0]], "relaxed_in": "r²SCAN", "starting_structure": "a measured one from the Crystallography Open Database"}, "values": {"largest_r_pm_per_V": 0.69, "largest_n3r_pm_per_V": 3.85, "largest_n3r_over_the_permittivity_along_the_field_pm_per_V": 0.54, "of_the_largest_r": {"light_polarised": "along [111]", "field": "along [111]", "electrons_part_pm_per_V": -0.05, "ions_part_pm_per_V": 0.74, "clamped_permittivity_along_the_field": 7.1, "vibrations_that_give_most": [{"frequency_cm-1": 396, "part_pm_per_V": 0.88, "kinetic_energy": "90% on O"}, {"frequency_cm-1": 764, "part_pm_per_V": 0.25, "kinetic_energy": "80% on O and 20% on Be"}, {"frequency_cm-1": 321, "part_pm_per_V": -0.24, "kinetic_energy": "43% on O, 36% on Te and 21% on Be"}]}, "r_pm_per_V": {"r41": -0.6}, "electrons_parts_pm_per_V": {"r41": 0.04}, "ions_parts_pm_per_V": {"r41": -0.64}, "refractive_index": 1.77}, "ground_state": {"method": "r²SCAN", "program": "dft", "energy_above_hull_meV_per_atom": 0, "magnetic_order": "none"}, "notes_on_the_results": {"notes": ["The electrons' response keeps r²SCAN's own gap, which is about 2.4 eV on its k-mesh, though a mesh can miss the band edges. The cell is clamped, as above its acoustic resonances, so the part that a piezoelectric strain adds is left out.", "The product n³r is largest for about the same light and field as r.", "The ratio of n³r to the clamped permittivity along the field is largest for about the same light and field as r."]}, "run_times": {"this_property": ["r²SCAN DFPT Raman tensors and χ⁽²⁾ with their ground state (12 atoms, 5×5×5 k-mesh, further k-points of its own for the field's response): 29 s on 16 vCPUs (AMD EPYC).", "r²SCAN DFPT Γ-point phonons, permittivity and Born charges with their ground state (12 atoms, 5×5×5 k-mesh, further k-points of its own for the field's response): 17 s on 16 vCPUs (AMD EPYC).", "Together these used 12 vCPU-minutes."]}}